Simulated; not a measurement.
{"formula": "AcRePO", "space_group": "P4/nmm", "property": "optical response and colour of a metal", "method": {"name": "r²SCAN", "program": "dft", "known_error": "In our tests on 21 metals, its reflectance near 633 nm missed the measured one by 4 percentage points in the median, but by 19 to 28 in copper, TiN and AuAl₂, and in an earlier test by 38 in VN."}, "notes": ["The spectrum is that of independent particles, without local fields or spin–orbit coupling. The free electrons' damping isn't calculated, but taken as 0.1 eV. The transitions between bands are smeared by 0.1 eV, and their lifetimes, which would smooth peaks and dips, are left out.", "A reflectance is a flat surface's at normal incidence, and the colour is that of its mirror reflection in daylight. They and ε are means over polarisations. The film is free-standing and has that mean ε, and the sunlight is AM1.5G. The sphere is far smaller than the wavelength, and a value for a range is a mean over photon energy. The dip is the lowest clear local minimum from 390 to 750 nm, and its place is only rough.", "The lowest plasmon is taken as the first energy at which ε₁ rises through zero with an ε₂ under 2, or under 5 if that zero is sharp. The strongest peak of energy loss can lie far higher. Over 8 eV ε₁ often grazes zero, so the plasmon can be many eV wide, and another zero could have counted. Its energy hasn't been tested against measurement."], "structure": {"origin_choice": 2, "cell": {"a": 4.029, "c": 9.282}, "sites": [["Ac", "2c", 0.25, 0.25, 0.3536], ["Re", "2a", 0.75, 0.25, 0], ["P", "2c", 0.25, 0.25, 0.8572], ["O", "2b", 0.75, 0.25, 0.5]], "relaxed_in": "r²SCAN", "starting_structure": "a calculated one from the Open Quantum Materials Database"}, "values": {"unscreened_plasma_energy_of_free_electrons_eV": 3.65, "least_unscreened_plasma_energy_over_polarisations_eV": 0.28, "polarisation_of_plasmon_and_onset": "across c", "lowest_plasmon_eV": 12.2, "interband_onset_eV": 0.46, "reflectance_percent": {"450 nm": 19, "550 nm": 39, "633 nm": 27, "650 nm": 26}, "permittivity_at_633_nm": {"ε1": 8.2, "ε2": 3.8}, "dip_in_reflectance": {"wavelength_nm": 440, "reflectance_percent": 17}, "interband_ε2": {"0.5 eV": 2.0, "0.75 eV": 6.2, "1 eV": 9.8, "1.25 eV": 7.3, "1.5 eV": 7.2, "2 eV": 4.0, "3 eV": 2.9, "5 eV": 5.3}, "colour_CIELAB": {"L*": 68, "a*": -23, "b*": 13, "C*": 27}, "sunlight_absorbed_by_an_opaque_piece_percent": 60, "daylight_through_a_10_nm_film_percent": 41, "width_of_hyperbolic_range_eV": 0.43, "absorption_of_a_small_sphere_in_water_um2_per_um3": {"400 to 700 nm": 15, "700 to 1350 nm": 8.7}, "mean_interband_ε2_from_800_to_2500_nm": 6.9}, "ground_state": {"method": "r²SCAN", "program": "dft", "energy_above_hull_meV_per_atom": 17, "magnetic_order": "none"}, "notes_on_the_results": {"notes": ["The DFT code found the electrons' ground state again for the spectrum, with its own PAW datasets, at the structure that an earlier build had relaxed. The spectrum's ε₁ includes, at each photon energy, the part from the empty bands above those that are summed, and from the atoms' cores where their datasets allow that.", "The free electrons' plasma energy is 3.65 eV (4.5 across c and 0.3 along c). The plasmon is given for light polarised across c, where the crystal conducts best. That polarisation's ε₁ first rises through zero at 1.46 eV, but with an ε₂ of 11 that is too damped to count as a plasmon. The lowest zero that is sharp, or has little loss, is the plasmon at 12.20 eV. By axis, the lowest plasmons are: none under 8 eV (a zero at 1.46 eV is too damped) across c and 2.75 eV along c.", "Up to 8 eV, the mean ε₂ of the transitions between bands has local peaks of 9.8 at 1.0 eV, 18 at 2.4 eV, 14 at 3.4 eV and 8.3 at 5.8 eV. For light polarised across c, the ε₂ of the transitions between bands first reaches 1 at 0.46 eV. A clear window, in which it stays under 1 just above the plasmon, is looked for only where the plasmon lies under 5 eV.", "At 633 nm, by axis, ε is 4.5 + 4.6i across c and 16 + 2.4i along c. Depending on the polarisation, it reflects 23% across c and 36% along c, a contrast of 13 points.", "Between 0.5 and 5 eV, a small sphere of it in water absorbs with its most prominent peak at 2.67 eV, where its cross-section for each volume is 40 μm² per μm³ and ε is −2.8 + 5.4i for the polarisation that absorbs most. The sphere's plasmon needs ε₁ near −3.5 and a small ε₂.", "From 0.3 eV, the lowest energy that is looked at, to 0.73 eV the crystal is hyperbolic: ε₁ is negative for one polarisation and positive for another, and in both larger in size than ε₂. The loss matters least at 0.43 eV, where ε is −83 + 25i across c and 10 + 3.1i along c. Its upper end is set by the negative ε₁, and just beyond it ε is −13 + 13i across c."]}, "run_times": {"this_property": ["r²SCAN single point with independent-particle optics (8 atoms, 384 k-points, 80 empty bands, k·p interpolation between 192 of the k-points): 52 s on 16 vCPUs (Intel Xeon)."]}}